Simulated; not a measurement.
{"formula": "Sr3Pd2Si4", "space_group": "C2/m", "property": "plasma frequency and Fermi velocity", "method": {"name": "r²SCAN", "program": "The DFT code and BoltzTraP2 26.3.1", "known_error": "In our tests on 28 metals, its plasma frequencies missed the measured ones by 13% in the median and were mostly too high, most of all in the magnets Fe and FeSn, at 1.7 and 2.6 times the measured."}, "notes": ["BoltzTraP2 interpolated the bands from 2074 irreducible k-points. The sums over the Fermi surface are at 300 K, without spin–orbit coupling. The plasma frequency is Drude's, unscreened. All electrons are taken to have one mean free path λ, which isn't calculated. Correlations that make electrons heavier are left out."], "structure": {"cell": {"a": 12.048, "b": 3.984, "c": 8.809, "beta": 95.76}, "sites": [["Sr", "2a", 0, 0, 0], ["Sr", "4i", 0.3308, 0, 0.3334], ["Pd", "4i", 0.3908, 0, 0.7225], ["Si", "4i", 0.0517, 0, 0.3916], ["Si", "4i", 0.2804, 0, 0.9398]], "relaxed_in": "r²SCAN", "starting_structure": "a calculated one from the Alexandria database"}, "values": {"plasma_frequency_eV": 3.7, "rms_fermi_velocity_1e5_m_per_s": 6.09, "resistivity_times_mean_free_path_1e-16_ohm_m2": 24.4, "lowest_plasma_frequency_eV": 0.97, "highest_plasma_frequency_eV": 5.18, "resistivity_times_mean_free_path_along_best_axis_1e-16_ohm_m2": 12.8, "resistivity_times_mean_free_path_along_worst_axis_1e-16_ohm_m2": 190}, "ground_state": {"method": "r²SCAN", "program": "dft", "energy_above_hull_meV_per_atom": 21, "magnetic_order": "none"}, "notes_on_the_results": {"notes": ["The plasma frequency is 5.18 eV along b, 3.64 at 19° from [10−1] and 0.97 along [101], with a root mean square of 3.70. On their own k-mesh, these sums have 0.33 states per eV and atom at the Fermi level.", "The resistivity times λ is 12.8 × 10⁻¹⁶ Ω m² along b, 25.4 at 19° from [10−1] and 190 at 2° from [101], with a harmonic mean of 24.4."]}, "run_times": {"this_property": ["r²SCAN single point with band energies, 8 runs (9 atoms, 240 k-points): from 10 s (bands at 112 k-points) to 25 s (bands at 1,037 k-points) on 16 vCPUs (AMD EPYC), summing to 2.1 min.", "BoltzTraP2, band interpolation and Boltzmann transport, 4 runs (9 atoms): from 4 s (4 bands, 112 irreducible k-points) to 18 s (5 bands, 2,074 irreducible k-points) on 4 vCPUs (Intel Xeon), summing to 33 s.", "Together these used 36 vCPU-minutes."]}}